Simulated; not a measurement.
{"formula": "BaGeO3", "space_group": "C2/c", "property": "band gap under pressure", "method": {"name": "r²SCAN, from cells of slightly less and more volume with the shape and atoms relaxed, at 0 K", "program": "dft", "known_error": "In our tests of r²SCAN on nine mostly stiff crystals without moments, the gap's dE/d ln V was on average 1.0 eV from the measured one and its dE/dP 7 meV per GPa, though a soft crystal's error per GPa can be many times that."}, "notes": ["The remaining notes are on the crystal's structure and ground state.", "The gap in r²SCAN is typically 20 to 30% too narrow, by our tests."], "caution": "Some of these results are doubtful; see the notes after them.", "structure": {"cell": {"a": 11.072, "b": 11.688, "c": 5.11, "beta": 90.92}, "sites": [["Ba", "4e", 0, 0.1099, 0.25], ["Ba", "4e", 0, 0.6773, 0.25], ["Ge", "8f", 0.225, 0.4117, 0.2769], ["O", "8f", 0.1202, 0.1026, 0.7391], ["O", "8f", 0.1303, 0.2986, 0.2168], ["O", "8f", 0.1791, 0.4629, 0.5938]], "relaxed_in": "r²SCAN", "starting_structure": "a guess, made by putting other elements into another crystal's structure, and relaxing or resizing it with learned potentials"}, "values": {"gap_slope_with_pressure_meV_per_GPa": 70.2, "gap_slope_with_log_volume_eV": -4.76, "least_direct_gap_slope_with_log_volume_eV": null, "hydrostatic_bulk_modulus_GPa": 67.7}, "ground_state": {"method": "r²SCAN", "program": "dft", "energy_above_hull_meV_per_atom": 63, "band_gap_eV": 4.07, "magnetic_order": "none"}, "notes_on_the_results": {"notes": ["With 2% less and more volume (steps of 0.02 in ln V), and the shape and atoms relaxed, the pressure changes by +1.42 and −1.29 GPa, which is a bulk modulus of 67.7 GPa. Each 1% of volume changes a by 0.05%, b by 0.13% and c by 0.82%, and the angles too.", "The r²SCAN gap changes by +91 meV when squeezed and by −99 meV when stretched, so dE/d ln V is −4.76 eV and dE/dP is 70.2 meV per GPa.", "The least direct gap changes by +80 meV when squeezed and by −91 meV when stretched. Those make no single slope. The squeezed side alone gives a dE/d ln V of −4.00 eV and the stretched side −4.56, and neither counts as a result.", "The remaining notes are on the crystal's structure and ground state.", "The crystal lies 63 meV per atom above another structure of this formula, one from OQMD in space group C2/c too but with its atoms arranged differently.", "Another structure of this formula, one from the Materials Project in space group P2_12_12_1, lies 48 meV per atom below the crystal."]}, "run_times": {"this_property": ["r²SCAN relaxation in a fixed cell, 9 runs (20 atoms, 135 k-points): from 20 s (2 steps) to 75 s (6 steps) on 16 vCPUs, summing to 6.8 min.", "r²SCAN single point with band energies, 3 runs (20 atoms, bands at 49 k-points): from 9 s (30 k-points) to 16 s (24 k-points) on 16 vCPUs (Intel Xeon), summing to 39 s.", "Together these used 2.0 vCPU-hours."]}}